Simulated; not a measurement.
{"formula": "SeOCl2", "space_group": "P2_1/c", "property": "Bader charges", "method": {"name": "r²SCAN+rVV10, with Bader's analysis of the density", "program": "our DFT code", "known_error": "In our tests on over 100 crystals, our DFT code's and VASP's mean charges of an element differed by 0.01 e in the median, and by about 0.3 e at most, in perchlorates, where our DFT code's match a calculation with all the electrons."}, "notes": ["A Bader charge is not an oxidation state: in a salt it's usually smaller, and in an alloy it also counts how the atoms share the space.", "Our own script averages the atoms' charges, and gives any maximum of the density on a bond between two like atoms of a non-metal or metalloid to those atoms.", "The remaining notes are on the crystal's structure and ground state.", "In a crystal of molecules, the gap in r²SCAN+rVV10 was typically 35 to 45% narrower than by G₀W₀ in our tests."], "structure": {"cell": {"a": 8.843, "b": 5.78, "c": 7.398, "beta": 100.64}, "sites": [["Se", "4e", 0.1555, 0.0646, 0.2405], ["Cl", "4e", 0.2573, 0.7281, 0.9187], ["Cl", "4e", 0.3781, 0.2281, 0.2253], ["O", "4e", 0.0796, 0.2705, 0.8761]], "relaxed_in": "r²SCAN+rVV10", "starting_structure": "a calculated one from the Open Quantum Materials Database"}, "values": {"mean_charges_e": {"Se": 1.68, "Cl": -0.34, "O": -1.0}, "mean_basin_volumes_Å3": {"Se": 15.9, "Cl": 29.7, "O": 17.4}}, "ground_state": {"method": "r²SCAN+rVV10", "program": "our DFT code", "energy_above_hull_meV_per_atom": 0, "magnetic_order": "none"}, "run_times": {"this_property": ["Our DFT code, r²SCAN+rVV10 single point with Bader charges (16 atoms, 120 k-points): 16 s on 16 vCPUs (Intel Xeon)."]}}